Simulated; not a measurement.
{"formula": "GeO2", "space_group": "C2", "property": "Seebeck coefficient against doping and temperature", "of": {"carriers": "holes"}, "method": {"name": "Boltzmann equation at a constant relaxation time, on r²SCAN's bands with spin–orbit coupling", "program": "The DFT code and BoltzTraP2 26.3.1", "known_error": "In our only tests with gaps over 1 eV in r²SCAN, on three oxides and TiCoSb, whose gaps reach 2.2 eV, it fell short of all 14 measured coefficients, typically by a third. Our checks add no k-points between the lines that a note describes, so a value can occasionally be off by several times what they show, above all where many bands cross near an edge, as in a supercell."}, "notes": ["Each mass is that of one parabolic band with as many holes and the same conductivity or Seebeck coefficient.", "The values without an axis are for grains of all orientations side by side. In so low a symmetry the axes are the conductivity's principal ones, which are found anew at each doping and temperature.", "While one sign of carrier conducts, the coefficient depends on how the relaxation time changes with energy, and not on its length. The second set of values has scattering in proportion to the density of states, which in doped crystals missed measurements by more, nearly always falling short, and sometimes had the wrong sign.", "Doping only moves the Fermi level in the static crystal's bands, which is crude at 10²¹ per cm³. Phonon drag and polarons are left out, and whether the crystal can be so doped or so heated isn't calculated.", "The remaining notes are on the crystal's structure and ground state.", "The gap in r²SCAN is typically 20 to 30% too narrow, by our tests."], "caution": "Some of these results are doubtful; see the notes after them.", "structure": {"cell": {"a": 5.175, "b": 8.785, "c": 8.563, "beta": 93.3}, "sites": [["Ge", "4c", 0.042, 0, 0.1875], ["Ge", "4c", 0.0474, 0.6654, 0.3148], ["O", "2a", 0, 0.0759, 0], ["O", "2b", 0, 0.7378, 0.5], ["O", "4c", 0.0485, 0.809, 0.8172], ["O", "4c", 0.1283, 0.1138, 0.6871], ["O", "4c", 0.1356, 0.505, 0.7393]], "relaxed_in": "r²SCAN", "starting_structure": "a calculated one from the Alexandria database"}, "values": {"net_doping_per_cm3": [1e+18, 1e+19, 1e+20, 1e+21], "seebeck_coefficient_microvolt_per_K": {"300 K": [731, 533, 337, 162], "600 K": [822, 624, 426, 231], "900 K": [864, 665, 467, 269]}, "seebeck_coefficient_with_scattering_by_density_of_states_microvolt_per_K": {"300 K": [648, 450, 254, 75], "600 K": [755, 557, 359, 166], "900 K": [814, 616, 417, 222]}, "seebeck_coefficient_by_axis_microvolt_per_K": {"best conducting": {"300 K": [736, 538, 343, 166], "600 K": [820, 621, 423, 227], "900 K": [854, 656, 457, 259]}, "second": {"300 K": [721, 523, 328, 163], "600 K": [853, 655, 457, 267], "900 K": [908, 710, 511, 316]}, "third": {"300 K": [691, 492, 296, 118], "600 K": [808, 610, 412, 223], "900 K": [886, 687, 489, 297]}}, "conductivity_over_relaxation_time_1e18_per_ohm_m_s": {"300 K": [0.005, 0.05, 0.49, 4.0], "600 K": [0.0026, 0.026, 0.26, 2.3], "900 K": [0.0017, 0.017, 0.17, 1.6]}, "conductivity_over_relaxation_time_by_axis_1e18_per_ohm_m_s": {"best conducting": {"300 K": [0.012, 0.12, 1.2, 10], "600 K": [0.0063, 0.063, 0.63, 5.7], "900 K": [0.004, 0.04, 0.4, 3.8]}, "second": {"300 K": [0.0015, 0.015, 0.15, 1.1], "600 K": [0.00086, 0.0086, 0.085, 0.8], "900 K": [0.00068, 0.0068, 0.068, 0.66]}, "third": {"300 K": [0.0014, 0.014, 0.13, 0.89], "600 K": [0.00054, 0.0054, 0.053, 0.46], "900 K": [0.00036, 0.0036, 0.036, 0.34]}}, "fermi_level_below_the_valence_band_top_eV": {"300 K": [-0.16, -0.1, -0.04, 0.03], "600 K": [-0.39, -0.27, -0.15, -0.03], "900 K": [-0.65, -0.47, -0.29, -0.11]}, "conductivity_mass_in_electron_masses": {"300 K": [5.6, 5.6, 5.8, 7.0], "600 K": [11, 11, 11, 12], "900 K": [17, 17, 17, 18]}, "seebeck_mass_in_electron_masses": {"300 K": [6.3, 6.3, 6.4, 6.9], "600 K": [6.4, 6.4, 6.4, 6.3], "900 K": [5.9, 5.8, 5.8, 5.7]}, "highest_power_factor_over_relaxation_time_1e10_W_per_m_K2_s": {"300 K": 11, "600 K": 12, "900 K": 12}, "doping_at_that_power_factor_per_cm3": {"300 K": 1e+21, "600 K": 1e+21, "900 K": 1e+21}, "seebeck_coefficient_at_that_power_factor_microvolt_per_K": {"300 K": 162, "600 K": 231, "900 K": 269}, "gap_of_these_bands_eV": 4.39}, "ground_state": {"method": "r²SCAN", "program": "dft", "energy_above_hull_meV_per_atom": 82, "magnetic_order": "none"}, "notes_on_the_results": {"notes": ["The holes are so heavy that they may hop rather than move in bands, which the calculation assumes.", "The bands have a gap of 4.39 eV, against a gap of 4.39 eV without spin–orbit coupling.", "Within 0.3 eV of their top, the valence bands have maxima at the zone-boundary point k = (0, 1, 0) (one valley), at the zone-boundary point k = (0.5, 0.5, 0) (one valley, 0.11 eV lower), at the zone-boundary point k = (0, 1, 0.5) (one valley, 0.23 eV lower), at the zone-boundary point k = (0.5, 0.5, −0.5) (one valley, 0.23 eV lower) and further off at other points. Here k is in the reciprocal axes of the conventional cell. Valleys with a barrier of under 15 meV between them count as one. Where two bands cross, the interpolation can make the crossing look like a valley.", "The sums count the calculated bands' states within 1.2 eV of the band edges, with BoltzTraP2's limit on the Fermi function's argument (fd._FD_XMAX) set to 60. For the second set, our script finds the mean squared velocity at each energy in bins of 0.005 meV, on up to eight randomly shifted k-meshes.", "BoltzTraP2 interpolated the bands from 1,234 k-points that symmetry leaves distinct, and misses further points near the edges by about 1 meV. The crystal's lattice planes lie up to 8.5 Å apart, so each k-point near a band edge was put on a line of 16 across the zone, at right angles to those planes. As a check, the sums were repeated with lines of half as many, and with a Fourier series that is smoother from one line to the next, each time with other random shifts. That changes the given tables of Seebeck coefficients and conductivities by 2% or less, with a coefficient's size taken as at least 86 μV/K and at most 500.", "The highest power factor is sought among the dopings of 10¹⁷ to 10²¹ per cm³ that give the coefficient the carriers' own sign, and leave the Fermi level within 0.5 eV of the gap. At 300, 600 and 900 K it is still rising at one of those limits.", "The remaining notes are on the crystal's structure and ground state.", "The crystal lies 82 meV per atom above another structure of this formula, one from the Materials Project in space group P4_2/mnm."]}, "run_times": {"this_property": ["r²SCAN+SOC single point with band energies, 3 runs (12 atoms, 48 k-points): from 13 s (bands at 42 k-points) to 41 s (bands at 116 k-points) on 16 vCPUs, summing to 89 s.", "r²SCAN+SOC single point with band energies, 5 runs (12 atoms, 48 k-points): from 50 s to 2.1 min (both of those: bands at 213 k-points) on 16 vCPUs (Intel Xeon), summing to 7.5 min.", "BoltzTraP2, band interpolation and Boltzmann transport, 3 runs (12 atoms, 26 bands): from 40 s to 63 s (both of those: 1,234 irreducible k-points) on 4 vCPUs (AMD EPYC), summing to 2.5 min.", "BoltzTraP2, band interpolation and search for valleys (12 atoms, 26 bands, 178 irreducible k-points): 3 s on 4 vCPUs (AMD EPYC).", "Together these used 2.6 vCPU-hours."]}}